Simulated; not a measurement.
{"formula": "Co3FeO8", "space_group": "Cc", "property": "phonon spectrum", "method": {"name": "harmonic phonons by finite displacements in r²SCAN+U", "program": "The DFT code for the forces and phonopy 4.13 for the dynamical matrices, with our own scripts for the force constants, their interpolation and the sums", "known_error": "In our tests of r²SCAN on magnetic insulators, mostly with a U, the highest optical frequency at Γ, without any longitudinal shift, was typically 1% from the measured one and at worst 35% (17 crystals), and the entropy, which lacks the spins' part, up to 22% too low (4). Those tests had phonopy's usual interpolation, and not this one, which hasn't been tested against measurement. It's least sure for the softest sound waves, which it can make too stiff or too soft, and so for the displacements, above all in layers, chains or molecules."}, "notes": ["The force constants are from frozen waves at 6 distinct wavevectors, on a superlattice that is at least 11 Å across.", "The sums over the modes are given whether or not the crystal survives to each temperature, and leave out anharmonicity, thermal expansion and the spins' part.", "The forces are those of its calculated ferrimagnetic order at 0 K.", "An instability between the calculated wavevectors could be missed, as could a weak one to a uniform strain.", "The Debye temperature is that of a Debye spectrum with the same mean frequency, and can lie far from the usual one, which rests on the sound waves.", "Wavevectors q are in the reciprocal axes of the conventional cell. After ≡ comes the shortest equivalent one.", "The remaining notes are on the crystal's structure and ground state.", "In our tests on oxides, the gap in r²SCAN with a U missed measured ones by 0.5 eV on average, and was about as often too wide as too narrow.", "r²SCAN+U can choose the wrong magnetic order, or give one to a crystal that really has none.", "With a U, an order of the d orbitals can distort a crystal far more than it really does."], "caution": "Some of these results are doubtful; see the notes after them.", "structure": {"cell": {"a": 5.55, "b": 9.666, "c": 8.779, "beta": 91.7}, "sites": [["Co", "4a", 0, 0.0824, 0], ["Co", "4a", 0.0044, 0.4148, 0.4942], ["Co", "4a", 0.2461, 0.1673, 0.4991], ["Fe", "4a", 0.2505, 0.332, 0.2163], ["O", "4a", 0.0135, 0.0798, 0.6069], ["O", "4a", 0.0206, 0.2561, 0.3776], ["O", "4a", 0.2483, 0.0009, 0.8911], ["O", "4a", 0.2495, 0.3347, 0.6073], ["O", "4a", 0.2488, 0.4814, 0.3752], ["O", "4a", 0.2515, 0.1613, 0.1065], ["O", "4a", 0.4653, 0.261, 0.3759], ["O", "4a", 0.4979, 0.0842, 0.6044]], "relaxed_in": "r²SCAN+U (U = 2.3 eV on Co and 2.5 eV on Fe)", "starting_structure": "a calculated one from the Materials Project"}, "values": {"has_imaginary_modes": false, "highest_frequency_cm-1": 683, "optical_frequencies_at_gamma_cm-1": [93, 98, 150, 180, 182, 210, 216, 218, 229, 238, 240, 254, 254, 260, 271, 272, 282, 300, 317, 347, 359, 360, 364, 384, 387, 403, 404, 432, 434, 441, 450, 456, 463, 471, 480, 484, 496, 499, 501, 511, 513, 518, 519, 521, 528, 530, 530, 537, 538, 556, 559, 568, 573, 576, 577, 589, 595, 604, 607, 612, 613, 622, 627, 638, 639, 649, 652, 665, 683], "frequencies_at_zone_boundary_cm-1": {"q = (0, 0, 1/2)": [56, 56, 63, 63, 100, 100, 202, 202, 210, 210, 216, 216, 239, 239, 250, 250, 273, 273, 290, 290, 294, 294, 355, 355, 360, 360, 386, 386, 405, 405, 429, 429, 446, 446, 459, 459, 478, 478, 492, 492, 504, 504, 513, 513, 520, 520, 523, 523, 528, 528, 539, 539, 551, 551, 572, 572, 577, 577, 594, 594, 610, 610, 613, 613, 624, 624, 638, 638, 649, 649, 676, 676], "q = (1/2, 1/2, 0)": [110, 122, 127, 136, 142, 157, 159, 184, 195, 220, 221, 226, 234, 239, 249, 266, 278, 284, 289, 295, 300, 306, 314, 316, 319, 328, 367, 374, 379, 403, 415, 419, 436, 442, 452, 462, 467, 470, 481, 499, 501, 507, 515, 520, 523, 528, 529, 533, 537, 545, 551, 552, 558, 561, 570, 576, 579, 587, 592, 596, 601, 604, 607, 612, 617, 625, 634, 642, 653, 658, 660, 673], "q = (1/2, 1/2, 1/2)": [110, 113, 121, 133, 154, 164, 168, 176, 202, 216, 220, 225, 230, 238, 252, 268, 278, 281, 294, 295, 297, 305, 312, 314, 322, 328, 369, 375, 376, 401, 414, 422, 437, 445, 451, 461, 463, 469, 486, 496, 502, 508, 515, 518, 524, 527, 531, 532, 537, 545, 551, 553, 555, 562, 571, 574, 580, 586, 591, 595, 602, 604, 606, 611, 618, 628, 634, 643, 654, 656, 662, 669], "q = (1, 0, 0) ≡ (0, 1, 0)": [112, 125, 134, 139, 145, 157, 158, 176, 200, 213, 218, 226, 233, 238, 251, 255, 281, 291, 292, 296, 301, 309, 314, 314, 322, 323, 364, 372, 395, 404, 416, 425, 437, 438, 461, 461, 466, 471, 475, 487, 506, 510, 515, 523, 525, 529, 533, 540, 542, 545, 555, 561, 562, 565, 571, 572, 577, 582, 589, 599, 604, 605, 605, 611, 618, 626, 633, 643, 651, 652, 668, 674], "q = (1, 0, 1/2) ≡ (0, 1, 1/2)": [113, 113, 130, 130, 160, 160, 171, 171, 211, 211, 216, 216, 233, 233, 256, 256, 283, 283, 297, 297, 303, 303, 314, 314, 323, 323, 368, 368, 402, 402, 418, 418, 437, 437, 463, 463, 466, 466, 478, 478, 513, 513, 518, 518, 528, 528, 532, 532, 546, 546, 557, 557, 566, 566, 571, 571, 576, 576, 594, 594, 605, 605, 611, 611, 623, 623, 639, 639, 653, 653, 669, 669]}, "dispersion_cm-1": {"(ζ, 0, 0)": {"ζ = 0": [0, 0, 0, 93, 98, 150, 180, 182, 210, 216, 218, 229, 238, 240, 254, 254, 260, 271, 272, 282, 300, 317, 347, 359, 360, 363, 384, 387, 403, 404, 432, 434, 441, 450, 456, 463, 471, 480, 484, 496, 499, 501, 511, 513, 518, 519, 521, 528, 530, 530, 537, 538, 556, 559, 568, 573, 576, 577, 589, 595, 604, 607, 612, 613, 622, 627, 638, 639, 649, 652, 665, 683], "ζ = 1/2*": [106, 118, 129, 155, 160, 165, 176, 179, 190, 199, 219, 221, 238, 243, 244, 253, 266, 275, 291, 292, 299, 301, 320, 325, 343, 346, 370, 372, 389, 389, 409, 412, 439, 440, 452, 462, 470, 476, 483, 488, 504, 505, 517, 518, 524, 524, 531, 538, 539, 544, 550, 550, 557, 559, 569, 570, 584, 584, 593, 600, 601, 604, 614, 615, 625, 628, 632, 637, 650, 652, 662, 666], "ζ = 1": [112, 125, 134, 139, 145, 157, 158, 176, 200, 213, 218, 226, 233, 238, 251, 255, 281, 291, 292, 296, 301, 309, 314, 314, 322, 323, 364, 372, 395, 404, 416, 425, 437, 438, 461, 461, 466, 471, 475, 487, 506, 510, 515, 523, 525, 529, 533, 540, 542, 545, 555, 561, 562, 565, 571, 572, 577, 582, 589, 599, 604, 605, 605, 611, 618, 626, 633, 643, 651, 652, 668, 674]}, "(0, ζ, 0)": {"ζ = 0": [0, 0, 0, 93, 98, 150, 180, 182, 210, 216, 218, 229, 238, 240, 254, 254, 260, 271, 272, 282, 300, 317, 347, 359, 360, 363, 384, 387, 403, 404, 432, 434, 441, 450, 456, 463, 471, 480, 484, 496, 499, 501, 511, 513, 518, 519, 521, 528, 530, 530, 537, 538, 556, 559, 568, 573, 576, 577, 589, 595, 604, 607, 612, 613, 622, 627, 638, 639, 649, 652, 665, 683], "ζ = 1/2*": [59, 71, 121, 122, 131, 151, 173, 189, 196, 205, 213, 223, 236, 242, 249, 256, 268, 271, 284, 292, 296, 312, 340, 348, 356, 358, 362, 367, 396, 403, 425, 436, 437, 442, 462, 466, 470, 474, 475, 482, 504, 507, 516, 521, 521, 523, 524, 528, 532, 539, 541, 553, 559, 565, 570, 574, 579, 587, 593, 599, 605, 608, 609, 613, 616, 625, 633, 637, 649, 661, 663, 673], "ζ = 1": [112, 125, 134, 139, 145, 157, 158, 176, 200, 213, 218, 226, 233, 238, 251, 255, 281, 291, 292, 296, 301, 309, 314, 314, 322, 323, 364, 372, 395, 404, 416, 425, 437, 438, 461, 461, 466, 471, 475, 487, 506, 510, 515, 523, 525, 529, 533, 540, 542, 545, 555, 561, 562, 565, 571, 572, 577, 582, 589, 599, 604, 605, 605, 611, 618, 626, 633, 643, 651, 652, 668, 674]}, "(0, 0, ζ)": {"ζ = 0": [0, 0, 0, 93, 98, 150, 180, 182, 210, 216, 218, 229, 238, 240, 254, 254, 260, 271, 272, 282, 300, 317, 347, 359, 360, 363, 384, 387, 403, 404, 432, 434, 441, 450, 456, 463, 471, 480, 484, 496, 499, 501, 511, 513, 518, 519, 521, 528, 530, 530, 537, 538, 556, 559, 568, 573, 576, 577, 589, 595, 604, 607, 612, 613, 622, 627, 638, 639, 649, 652, 665, 683], "ζ = 1/4*": [29, 31, 53, 82, 87, 136, 189, 191, 211, 214, 217, 225, 238, 239, 252, 253, 267, 271, 277, 286, 297, 310, 351, 357, 359, 363, 384, 387, 404, 404, 431, 431, 442, 449, 457, 462, 474, 480, 486, 497, 502, 502, 512, 513, 518, 520, 524, 527, 527, 530, 538, 539, 554, 555, 571, 573, 576, 577, 591, 595, 607, 608, 612, 613, 622, 626, 638, 638, 649, 651, 668, 681], "ζ = 1/2": [56, 56, 63, 63, 100, 100, 202, 202, 210, 210, 216, 216, 239, 239, 250, 250, 273, 273, 290, 290, 294, 294, 355, 355, 360, 360, 386, 386, 405, 405, 429, 429, 446, 446, 459, 459, 478, 478, 492, 492, 504, 504, 513, 513, 520, 520, 523, 523, 528, 528, 539, 539, 551, 551, 572, 572, 577, 577, 594, 594, 610, 610, 613, 613, 624, 624, 638, 638, 649, 649, 676, 676]}}, "density_of_states": {"bin_width_cm-1": 40, "percent_of_modes": [0, 1, 3, 3, 5, 6, 6, 6, 4, 5, 5, 7, 8, 13, 9, 11, 6, 0]}, "mean_frequency_cm-1": 425, "mean_frequency_by_element_cm-1": {"Co": 339, "Fe": 256, "O": 479}, "debye_temperature_of_the_mean_frequency_K": 816, "widest_gap_cm-1": 0, "zero_point_energy_meV_per_atom": 79.1, "vibrational_free_energy_meV_per_atom": {"50 K": 79, "100 K": 78, "200 K": 73, "298 K": 62, "600 K": -6, "1000 K": -150}, "vibrational_entropy_J_per_K_mol_atoms": {"50 K": 0.5, "100 K": 2.3, "200 K": 8.0, "298 K": 14.0, "600 K": 28.3, "1000 K": 40.3}, "isochoric_heat_capacity_J_per_K_mol_atoms": {"50 K": 1.2, "100 K": 4.7, "200 K": 12.5, "298 K": 17.5, "600 K": 22.6, "1000 K": 24.1}, "isochoric_specific_heat_at_298_K_J_per_g_K": 0.582, "mean_on_site_force_constant_N_per_m": {"Co": 495, "Fe": 254, "O": 235}, "rms_displacement_along_one_axis_at_298_K_Å": {"Co": 0.058, "Fe": 0.064, "O": 0.072}, "rms_displacement_along_one_axis_at_0_K_Å": {"Co": 0.034, "Fe": 0.038, "O": 0.052}, "rms_displacement_by_axis_at_298_K_Å": {"Co": {"a": 0.054, "b": 0.054, "c": 0.065}, "Fe": {"a": 0.065, "b": 0.065, "c": 0.062}, "O": {"a": 0.069, "b": 0.069, "c": 0.077}}}, "ground_state": {"method": "r²SCAN+U", "program": "dft", "energy_above_hull_meV_per_atom": 206, "magnetic_order": "ferrimagnetic", "kind_of_order_is_decided_in_this_method": false}, "notes_on_the_results": {"notes": ["For the interpolation, each force constant is shared among its pair's periodic images, with weights that fall as the seventh power of their distance, and the shares are then adjusted to meet Born and Huang's conditions of rotational invariance and zero stress. That leaves the modes at the superlattice's own wavevectors as they were calculated.", "With so small a gap the electrons are smeared by 0.15 eV, as a metal's are, which can put some of them across it.", "The band gap in r²SCAN+U is too small for Born charges, so the LO–TO splitting is left out near Γ, and the top of each band of modes may be too low. So may the highest frequency, and any gap between the bands may be too wide or not be real.", "The zone's boundary is listed only where a wave doubles the cell. The softest mode there has 53% of its kinetic energy on Co, 35% on O and 12% on Fe.", "The spectrum has no gap wider than 6 cm⁻¹.", "Its d or f orbitals are ordered, and how its modes split depends on which of their states the search found.", "The dispersion's lines are in the reciprocal axes of the conventional cell, and run from Γ up to the wave that doubles the primitive cell. A point with * is interpolated, which is least sure for the lowest branches, and can make a real mode imaginary, or an imaginary one real. Without the LO–TO splitting, its longitudinal modes may be too low at ζ = 0, and any interpolated point is less sure.", "The remaining notes are on the crystal's structure and ground state.", "The crystal's relaxation began in space group P6_3mc with 24 atoms in the primitive cell, and didn't keep that symmetry.", "The magnetic order is undecided, since the states that were compared may fill their orbitals differently."]}, "run_times": {"this_property": ["r²SCAN+U single point, 325 runs (spin-polarised): from 91 s (24 atoms, 192 k-points) to 14 min (48 atoms, 96 k-points) on 16 vCPUs (Intel Xeon), summing to 24 h.", "phonopy, phonon spectrum and thermal properties from given force constants (24 atoms): 3 s on 4 vCPUs (AMD EPYC).", "phonopy, phonon spectrum and thermal properties from given force constants (24 atoms): 18 s on 1 vCPU (Intel Xeon).", "phonopy, phonon density of states from given force constants (24 atoms): 7 s on 1 vCPU (Intel Xeon).", "phonopy, phonon dispersion from given force constants (24 atoms): 1 s on 1 vCPU (Intel Xeon).", "Together these used 390 vCPU-hours."]}}